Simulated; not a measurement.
{"formula": "Y6Ga2O", "space_group": "P2_1/c", "property": "plasma frequency and Fermi velocity", "method": {"name": "r²SCAN", "program": "The DFT code and BoltzTraP2 26.3.1", "known_error": "In our tests on 28 metals, its plasma frequencies missed the measured ones by 13% in the median and were mostly too high, most of all in the magnets Fe and FeSn, at 1.7 and 2.6 times the measured."}, "notes": ["BoltzTraP2 interpolated the bands from 2603 irreducible k-points. The sums over the Fermi surface are at 300 K, without spin–orbit coupling. The plasma frequency is Drude's, unscreened. All electrons are taken to have one mean free path λ, which isn't calculated. Correlations that make electrons heavier are left out.", "These are the figures of the magnetic order that is given, and can change much with that order.", "The remaining notes are on the crystal's structure and ground state.", "r²SCAN can give a metal moments that are too large, or that the real one lacks, and can choose the wrong order."], "structure": {"cell": {"a": 6.362, "b": 7.455, "c": 11.31, "beta": 123.22}, "sites": [["Y", "4e", 0.1284, 0.0305, 0.2472], ["Y", "4e", 0.215, 0.6931, 0.0547], ["Y", "4e", 0.3745, 0.169, 0.0537], ["Ga", "4e", 0.3051, 0.1091, 0.7494], ["O", "2a", 0, 0, 0]], "relaxed_in": "r²SCAN", "starting_structure": "a calculated one from the Alexandria database"}, "values": {"plasma_frequency_eV": 1.17, "rms_fermi_velocity_1e5_m_per_s": 1.72, "resistivity_times_mean_free_path_1e-16_ohm_m2": 69.5, "lowest_plasma_frequency_eV": 1.02, "highest_plasma_frequency_eV": 1.29, "resistivity_times_mean_free_path_along_best_axis_1e-16_ohm_m2": 57.0, "resistivity_times_mean_free_path_along_worst_axis_1e-16_ohm_m2": 85.1, "spin_polarisation_of_current_percent": 94}, "ground_state": {"method": "r²SCAN", "program": "dft", "energy_above_hull_meV_per_atom": 50, "magnetic_order": "ferromagnetic"}, "notes_on_the_results": {"notes": ["The plasma frequency is 1.29 eV at 17° from the normal to the ab plane, 1.19 along b and 1.02 at 17° from a, with a root mean square of 1.17.", "The resistivity times λ is 57.0 × 10⁻¹⁶ Ω m² at 24° from [101], 72.2 along b and 85.1 at 12° from [10−1], with a harmonic mean of 69.5.", "The mean plasma frequency is 1.15 eV for the majority spin and 0.19 eV for the minority spin, which add in squares. In these sums the two spins have 0.43 and 0.01 states per eV and atom, with root-mean-square velocities of 1.72 and 1.85 × 10⁵ m/s. With one relaxation time, the current's spin polarisation is 94%, in favour of the majority spin."]}, "run_times": {"this_property": ["r²SCAN single point with band energies, 13 runs (18 atoms, 192 k-points, spin-polarised): from 48 s (bands at 54 k-points) to 3.1 min (bands at 651 k-points) on 16 vCPUs (AMD EPYC), summing to 29 min.", "BoltzTraP2, band interpolation and Boltzmann transport, 5 runs (18 atoms): from 3 s (17 bands, 54 irreducible k-points) to 31 s (17 bands, 2,603 irreducible k-points) on 4 vCPUs (Intel Xeon), summing to 47 s.", "Together these used 7.8 vCPU-hours."]}}